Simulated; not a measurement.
{"formula": "Mg4FeO5", "space_group": "P-1", "property": "refractive index and optical absorption", "method": {"name": "r²SCAN+U by independent particles, moved to HSE06's gap, without excitons, local fields, phonons or spin–orbit coupling", "program": "dft", "known_error": "We have no test on magnets, and in our tests on 54 other crystals with direct gaps over 1.2 eV, it missed the refractive index measured below the gap by 3% on average."}, "notes": ["Those differ slightly, which adds to the error of any difference between the runs, and can by itself fail a check.", "In a magnet one shift for all transitions is crude, and those within an ion's own shell, which colour many such crystals, are missing.", "The onsets share the error of HSE06's gap. In our tests on 44 magnetic insulators of 3d metals, HSE06 missed the measured gap, mostly an edge of absorption, by 0.7 eV on average, and was usually too wide.", "The remaining notes are on the crystal's structure and ground state.", "The crystal's structure is within 0.1 Å of space group C2/m.", "In our tests on oxides, the gap in r²SCAN with a U missed measured ones by 0.5 eV on average, and was about as often too wide as too narrow.", "r²SCAN+U can choose the wrong magnetic order, or give one to a crystal that really has none.", "With a U, an order of the d orbitals can distort a crystal far more than it really does."], "caution": "Some of these results are doubtful; see the notes after them.", "structure": {"cell": {"a": 3, "b": 5.154, "c": 12.431, "alpha": 95.15, "beta": 96.93, "gamma": 90.11}, "sites": [["Mg", "2i", 0.0495, 0.3542, 0.0986], ["Mg", "2i", 0.1489, 0.0621, 0.2961], ["Mg", "2i", 0.3513, 0.4374, 0.7043], ["Mg", "2i", 0.4505, 0.1456, 0.9014], ["Fe", "2i", 0.2488, 0.7478, 0.5001], ["O", "1a", 0, 0, 0], ["O", "1e", 0.5, 0.5, 0], ["O", "2i", 0.099, 0.7088, 0.1972], ["O", "2i", 0.1967, 0.4193, 0.3918], ["O", "2i", 0.3036, 0.0806, 0.6074], ["O", "2i", 0.4009, 0.7913, 0.8028]], "relaxed_in": "r²SCAN+U (U = 2.5 eV on Fe)", "starting_structure": "a calculated one from the Materials Project"}, "values": {"refractive_index_at_long_wavelengths": 1.8, "electronic_permittivity": 3.23, "refractive_index_at_589_nm": 1.82, "refractive_index_at_589_nm_by_polarisation": {"at 25° from c": 1.82, "at 17° from a": 1.82, "at 36° from b": 1.83}, "birefringence_at_long_wavelengths": 0.012, "birefringence_at_589_nm": 0.014, "abbe_number": 40, "onset_of_direct_absorption_at_1_per_μm_eV": 4.43, "onset_above_band_gap_eV": 1.56, "onset_of_direct_absorption_at_10_per_μm_eV": 5.85, "direct_absorption_at_589_nm_per_μm": 0, "efficiency_of_an_ideal_solar_cell_0.5_μm_thick_by_direct_absorption_percent": 1.4}, "ground_state": {"method": "r²SCAN+U", "program": "dft", "energy_above_hull_meV_per_atom": 9, "magnetic_order": "antiferromagnetic"}, "notes_on_the_results": {"notes": ["Every transition is moved up by 0.44 eV, which makes the least direct gap 2.87 eV, as in HSE06. That is also its band gap, to within 0.02 eV.", "The transition across r²SCAN+U's least direct gap is forbidden or nearly so: its Kane energy 2|p|²/m is under 0.01 eV. No transition at that point up to 3.0 eV higher has a mean Kane energy of 1 eV.", "Direct absorption that is under 1 per μm, but can still matter in a thick piece, begins at the least direct gap of 2.87 eV.", "Some polarisation reaches 1 per μm at 3.13 eV, but from 4.05 to 4.40 eV none does, and only at 4.56 eV do they all. The first polarisation lies at 8° from a and the last at 29° from b, 88° apart. In between, the strongest absorption falls back to 0.71 per μm, at 4.31 eV.", "Up to 10 eV, the mean ε₂, smoothed by 0.1 eV, has a peak of 2.4 at 8.3 eV.", "Sunlight (AM1.5G) offers 2.6 mA/cm² above the band gap of 2.86 eV, of which a film 500 nm thick on a mirror, with no reflection at its front, absorbs 0.6. With only the radiative loss of a perfect absorber with that gap, a film's efficiency would be 1.4%.", "A weaker band lies below the main absorption, and the onset at 1 per μm may be either's.", "The remaining notes are on the crystal's structure and ground state.", "The crystal's relaxation began in space group C2/m with 10 atoms in the primitive cell, and didn't keep that symmetry.", "The lowest calculated mixture of competing phases rests on the fitted energy of Fe, with which that metal's compounds are usually off by 0.1 eV for each of its atoms, and seldom by over 0.3. Alloys and other metal-rich compounds of Fe are left out in r²SCAN+U, and one of them might lower the mixture."]}, "run_times": {"this_property": ["HSE06 single point with band energies (40 atoms, 20 k-points, bands at 6 k-points, spin-polarised): 4.8 min on 16 vCPUs (AMD EPYC).", "PBEsol+U single point, 2 runs (40 atoms, 10 k-points, spin-polarised): 26 to 65 s each on 4 vCPUs (Intel Xeon 6975P-C).", "PBEsol+U search for the lowest filling of the orbitals (40 atoms, 10 k-points, spin-polarised, light settings): 14 min on 4 vCPUs (Intel Xeon Platinum 8259CL).", "HSE06 single point with band energies (40 atoms, 20 k-points, bands at 6 k-points, spin-polarised): 37 min on 16 vCPUs (AMD EPYC).", "r²SCAN+U single point with independent-particle optics (40 atoms, 130 k-points, 287 bands, k·p interpolation between the k-points, spin-polarised): 4.5 min on 16 vCPUs (AMD EPYC).", "r²SCAN+U single point with independent-particle optics (40 atoms, 130 k-points, 1 k-point for the optics, 72 empty bands, spin-polarised): 2.7 min on 16 vCPUs (AMD EPYC).", "Together these used 14 vCPU-hours."]}}